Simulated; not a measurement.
{"formula": "RaHfTeO6", "space_group": "P-31c", "property": "spin–orbit splittings at the band edges", "method": {"name": "r²SCAN with spin–orbit coupling", "program": "dft", "known_error": "In our tests on 11 semiconductors with no atom heavier than tellurium, r²SCAN's split-off energies were typically 5% under the measured ones (in Carrier and Wei, arXiv:cond-mat/0403409), while its gaps are usually too narrow, and its spin splittings have had only one test against measurement (Sakano et al., arXiv:1205.3005)."}, "notes": ["The bands, and so the gap, were made self-consistent with spin–orbit coupling, with no atom moved.", "The crystal has an inversion, which with time reversal keeps every level twofold, so no band's spins are split.", "The remaining notes are on the crystal's structure and ground state.", "Nearly all the compounds of Ra from which the hull is built are copies of like elements' compounds, so a missing competing phase is likelier than usual.", "The gap in r²SCAN is typically 20 to 30% too narrow, by our tests."], "structure": {"cell": {"a": 5.436, "c": 11.746}, "sites": [["Ra", "2b", 0, 0, 0], ["Hf", "2c", "1/3", "2/3", 0.25], ["Te", "2d", "2/3", "1/3", 0.25], ["O", "12i", 0.021, 0.4006, 0.6555]], "relaxed_in": "r²SCAN", "starting_structure": "a guess, made by putting other elements into another crystal's structure, with its cell estimated from like compounds, by learned potentials and a fit to DFT's volumes"}, "values": {"r²SCAN_gap_without_the_coupling_eV": 3.35, "r²SCAN_gap_with_the_coupling_eV": 3.3, "valence_top_at": "Γ", "conduction_bottom_at": "Γ", "valence_spin_splitting_meV": 0, "valence_spin_splitting_coefficient_α_eV_Å": 0, "conduction_spin_splitting_meV": 0, "conduction_spin_splitting_coefficient_α_eV_Å": 0}, "ground_state": {"method": "r²SCAN", "program": "dft", "energy_above_hull_meV_per_atom": 0, "magnetic_order": "none"}, "notes_on_the_results": {"notes": ["Without the coupling, neither edge is a threefold level that lies clear of the other bands, so no split-off energy is given."]}, "run_times": {"this_property": ["r²SCAN+SOC single point with band energies (18 atoms, 48 k-points, with a search for the band edges over many further k-points): 4.3 min on 16 vCPUs (Intel Xeon)."]}}